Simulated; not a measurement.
{"formula": "RbSmO2", "space_group": "R-3m", "property": "electric field gradients and quadrupole couplings", "method": {"name": "r²SCAN", "program": "our DFT code", "known_error": "In our tests on 74 crystals, 83 quadrupole couplings of various elements lay typically 10% from the measured ones, and within 25% four times in five, though small ones can be far off."}, "notes": ["The gradients are for atoms at rest. Vzz is the tensor's principal value of largest size. A coupling is the size of eQVzz/h, for the isotope's tabulated quadrupole moment Q (Stone, IAEA, INDC(NDS)-0833, 2021).", "Any hyperfine field from the 4f moments of Sm is left out.", "The remaining notes are on the crystal's structure and ground state.", "Sm is calculated as trivalent, with its 4f electrons held in the core, so their moment and levels are left out. Its PAW file is pslibrary's, regenerated with an added f projector that was set by agreement with VASP.", "Sm's empty 4f level may really lie below the conduction band, and narrow the gap.", "The gap in r²SCAN is usually too narrow, unless a real 4f level lies inside it."], "values": {"sites": {"Rb": {"Vzz_1e21_V_per_m2": -10.8, "asymmetry": 0.0, "Vzz_axis": "along c", "isotope": "87Rb", "quadrupole_coupling_size_MHz": 35.0, "highest_NQR_line_MHz": 17.5}, "Sm": {"Vzz_1e21_V_per_m2": null}, "O": {"Vzz_1e21_V_per_m2": 0.44, "asymmetry": 0.0, "isotope": "17O", "quadrupole_coupling_size_MHz": 0.27, "highest_NQR_line_MHz": 0.081}}}, "structure": {"cell": {"a": 3.582, "c": 19.619}, "sites": [["Rb", "3a", 0, 0, 0], ["Sm", "3b", 0, 0, 0.5], ["O", "6c", 0, 0, 0.2267]], "relaxed_in": "r²SCAN", "starting_structure": "a measured one from the Crystallography Open Database"}, "ground_state": {"method": "r²SCAN", "program": "our DFT code", "energy_above_hull_meV_per_atom": 0, "magnetic_order_without_4f_moments": "none"}, "notes_on_the_results": {"notes": ["In 10²¹ V/m², Vzz comes out as +17.4 (asymmetry 0.00) at Sm. That isn't given as a value, since the 4f electrons are frozen as a round shell, which leaves out their own gradient."]}, "run_times": {"this_property": ["Our DFT code, r²SCAN single point with electric field gradients (4 atoms, 578 k-points): 5 s on 4 vCPUs (AMD EPYC)."]}}